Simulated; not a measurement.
{"formula": "AuSbO3", "space_group": "C2/m", "property": "lattice thermal conductivity", "of": {"temperature_K": 300}, "method": {"name": "the phonons' Boltzmann equation with three-phonon, four-phonon and isotope scattering but none by electrons, and wave-like tunnelling between branches, on forces from r²SCAN", "program": "The DFT code, phono3py 4.13 and FourPhonon 1.3, with our own scripts for the force constants", "known_error": "In our test of r²SCAN near 300 K on 44 crystals that are bonded in three dimensions, it lay typically 13% above single crystals' measured values and 50% above polycrystals', and one in ten was off by a factor of 2. None of those was a metal or a magnet, or held hydrogen."}, "notes": ["The conductivity is a mean over directions, for the perfect lattice as it is at 0 K, whether or not that survives to this temperature.", "The force constants were fitted to the forces in 142 randomly displaced supercells, without the long-range forces of Born charges, which need a gap.", "In r²SCAN the crystal has no gap, or one of under 0.1 eV. Heat that electrons carry, which is most of a good metal's, is left out, and so is their scattering of phonons. In our test, InAs, InSb and black phosphorus, whose calculated gaps are under 0.1 eV, came within 13% of their measured conductivities. Cu, TiC and θ-TaN came within 15% of the lattice's part in published calculations that have that scattering, but W was 4 times as high. Al was about 2 to 3.5 times as high as published even without it. TiN, HfN, TaC and NbC, which were checked for their high values, were 4 to 9 times as high as published lattice parts.", "The strongest bonds set the cubic forces' share, which says little of a loosely held atom.", "The carriers' medians are weighted by the heat that each mode carries, and that of the free path needn't be the product of the other two. These medians follow whichever modes still carry the heat, so more scattering can raise them.", "The carriers' speed along a direction is only its part that way, and the figures that name no direction are of the mean.", "Branches are counted from the lowest at each wavevector.", "The phonons' mesh has 990 wavevectors, and a listed mode's share of the heat is that of all its equivalent wavevectors together. The modes nearest Γ also stand for the longer waves that the mesh misses, so their shares, and those of the lowest frequencies, depend on the mesh. The four-phonon rates are sampled at random, so the lifetime and share of a mode that is scattered mostly that way can be far off.", "Tunnelling between branches is in the conductivity, and is left out of the shares of the heat and of the medians.", "The grains' walls are taken to scatter every phonon. The values by axis within one grain include tunnelling.", "The crystal is taken as perfectly ordered, and any mixing of its elements on one kind of site, as in a solid solution, would usually lower the conductivity, and greatly if their masses differ widely.", "The heat capacity and the diffusivity too are the vibrations' alone.", "The supercells' electrons are smeared by 0.2 eV, which weakens any anomaly that comes from the Fermi surface.", "Wavevectors q are in the reciprocal axes of the conventional cell. After ≡ comes the shortest equivalent one.", "The values leave out spin–orbit coupling."], "caution": "The crystal's structure or ground state is in some doubt; see the notes after the results.", "values": {"conductivity_W_per_m_K": 16, "conductivity_by_axis_W_per_m_K": {"a": 15, "b": 11, "c": 18}, "principal_conductivities_W_per_m_K": [11, 13, 23], "isotopically_pure_conductivity_W_per_m_K": 16, "conductivity_in_100_nm_grains_W_per_m_K": 8.6, "conductivity_by_axis_within_one_100_nm_grain_W_per_m_K": {"a": 9.4, "b": 6.2, "c": 9.2}, "frequency_below_which_heat_is_carried_in_100_nm_grains_cm-1": {"50%": 93, "90%": 222}, "percent_of_heat_by_the_lowest_three_branches_in_100_nm_grains": 35, "lattice_thermal_diffusivity_mm2_per_s": 7.7, "isochoric_heat_capacity_MJ_per_m3_K": 2.04, "heat_carriers": {"median_free_path_nm": 57, "median_speed_km_per_s": 2.3, "median_lifetime_ps": 28, "percent_of_heat_capacity_that_carries_half_the_heat": 2.7}, "heat_carriers_along_the_best_direction": {"median_speed_km_per_s": 2.0, "median_lifetime_ps": 33, "percent_of_heat_capacity_that_carries_half_the_heat": 1.2}, "heat_carriers_along_the_worst_direction": {"median_speed_km_per_s": 1.9, "median_lifetime_ps": 20, "percent_of_heat_capacity_that_carries_half_the_heat": 1.1}, "frequency_below_which_heat_is_carried_cm-1": {"50%": 53, "90%": 173}, "percent_of_heat_by_frequency_cm-1": {"0 to 25": 22, "25 to 50": 26, "50 to 75": 11, "75 to 100": 10, "100 to 125": 11, "125 to 150": 5, "150 to 175": 5, "175 to 200": 2, "200 to 225": 2, "225 to 250": 1, "over 250": 4}, "percent_of_heat_by_branch": {"1": 21, "2": 25, "3": 9, "4": 6, "5": 5, "6": 4, "7 to 30": 30}, "modes_that_carry_the_most_heat": [{"branch": 2, "at": "q = (1/11, 0, 0)", "equivalent_wavevectors": 2, "frequency_cm-1": 13, "speed_km_per_s": 4.1, "lifetime_ps": 490, "percent_of_heat": 4.6}, {"branch": 1, "at": "q = (1/11, 1/5, 0)", "equivalent_wavevectors": 4, "frequency_cm-1": 15, "speed_km_per_s": 3.2, "lifetime_ps": 200, "percent_of_heat": 2.4}, {"branch": 2, "at": "q = (1/11, 1/5, −1/9)", "equivalent_wavevectors": 4, "frequency_cm-1": 24, "speed_km_per_s": 4.7, "lifetime_ps": 91, "percent_of_heat": 2.2}, {"branch": 2, "at": "q = (0, 1/5, 0)", "equivalent_wavevectors": 2, "frequency_cm-1": 14, "speed_km_per_s": 1.9, "lifetime_ps": 660, "percent_of_heat": 1.8}, {"branch": 1, "at": "q = (1/11, 0, 0)", "equivalent_wavevectors": 2, "frequency_cm-1": 12, "speed_km_per_s": 2.0, "lifetime_ps": 750, "percent_of_heat": 1.7}, {"branch": 2, "at": "q = (0, 1/5, 1/9)", "equivalent_wavevectors": 4, "frequency_cm-1": 28, "speed_km_per_s": 3.0, "lifetime_ps": 120, "percent_of_heat": 1.2}, {"branch": 1, "at": "q = (0, 1/5, 1/9)", "equivalent_wavevectors": 4, "frequency_cm-1": 16, "speed_km_per_s": 1.8, "lifetime_ps": 310, "percent_of_heat": 1.1}, {"branch": 3, "at": "q = (0, 1/5, 1/9)", "equivalent_wavevectors": 4, "frequency_cm-1": 34, "speed_km_per_s": 4.9, "lifetime_ps": 38, "percent_of_heat": 1.1}], "heat_capacity_weighted_anharmonic_linewidth_percent_of_frequency": 0.95, "cubic_forces_at_classical_thermal_displacements_percent_of_harmonic": 14, "four_phonon_percent_of_heat_carrying_phonons_scattering": 19, "tunnelling_percent_of_conductivity": 1}, "structure": {"cell": {"a": 5.394, "b": 9.218, "c": 6.471, "beta": 105.76}, "sites": [["Au", "4g", 0, 0.1813, 0], ["Sb", "4h", 0, 0.34, 0.5], ["O", "4i", 0.4458, 0, 0.6832], ["O", "8j", 0.1294, 0.1893, 0.329]], "relaxed_in": "r²SCAN", "starting_structure": "a calculated one from the Open Quantum Materials Database"}, "ground_state": {"method": "r²SCAN", "program": "dft", "energy_above_hull_meV_per_atom": 40, "magnetic_order": "none"}, "notes_on_the_results": {"notes": ["The direction of the lowest principal value lies along b.", "The conductivity would be 39% higher without four-phonon scattering, and 1% lower in the relaxation-time approximation. The rise without four-phonon scattering is more than those collisions' share suggests, partly since it rests on modes with little other scattering, which are sampled coarsely.", "Our own correction for the longest sound waves, which phono3py's mesh samples poorly, gives 9% of the conductivity.", "By the fitted force constants, the lowest optical mode at Γ is 59 cm⁻¹, moving the atoms mostly along b, with 100% of its kinetic energy on Au; and the lowest mode of the waves that double the cell, at the zone-boundary point q = (1, 0, 0) ≡ (0, 1, 0), is 28 cm⁻¹, with 68% of its kinetic energy on Au, 20% on Sb and 11% on O. Under 40 cm⁻¹ the fit can be off by tens of cm⁻¹, and can hide a weak instability. A mode can be low because its atoms are heavy, so these shares needn't show which atom is held most loosely.", "A separate calculation of its harmonic spectrum, by frozen waves, found no imaginary mode at its own wavevectors.", "The remaining notes are on the crystal's structure and ground state.", "The ground state's bands, in r²SCAN, touch or overlap only slightly, and that functional can close a real gap."]}, "run_times": {"this_property": ["Drawing of randomly displaced supercells: 2 s on 4 vCPUs (Intel Xeon).", "r²SCAN single point, 146 runs: from 7 s (30 atoms, 36 k-points) to 87 s (50 atoms, 36 k-points) on 16 vCPUs, summing to 60 min.", "phono3py and FourPhonon, phonon Boltzmann transport with three-phonon scattering and randomly sampled four-phonon processes, after a fit of force constants to given forces (10 atoms, 990 three-phonon q-points): 6.5 min on 16 vCPUs (AMD EPYC).", "Together these used 18 vCPU-hours."]}}